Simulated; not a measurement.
{"film": "Mo", "face": "Mo(110)", "precursor": "MoO2I2", "co_reactants": ["N2H4"], "about": "A calculated cycle of thermal atomic layer deposition (ALD), in growth on one face of the film itself, so it says nothing of nucleation on another material. Its values are calculated, and use a measurement only where they say so. The precursor and the process may never have been tried, and volatility wasn't calculated. * marks an adsorbed species, (g) a gas and (s) a solid. Formulas show which atoms are joined, and no multiple bonds.", "caveat": "In rev-vdW-DF2's tests of this slab with Cl, CO and an adatom, a finer k-mesh than the energies' moved an energy of adsorption by up to 0.03 eV (1.5%), a wider cell (where the site was the same) by 0.02 eV (0.8%), and more held layers by 0.02 eV (0.9%), where the percentages are of those energies' mean size.", "series": ["Thermal ALD on Mo(110) with N2H4, in which the metal's precursor changes", "Thermal ALD on Mo(110) from MoO2I2, in which the co-reactant changes", "Thermal ALD from MoO2I2 and N2H4, in which the film or its face changes"], "conditions": "MoO2I2 at 10 Pa for 2 s, then N2H4 at 100 Pa for 10 s, each followed by 5 s in vacuum.", "method": {"slab": "The slab was cut from the crystal at rev-vdW-DF2's lattice (a = 3.149 Å), and is 6.7 Å thick, with its lowest 50% of atoms held.", "dft": "Plane-wave PAW DFT in our DFT code. Each adsorbed fragment and each step was calculated alone on a slab about 11 to 14 Å wide. Learned potentials proposed poses and paths, and rev-vdW-DF2 gave the structures and the adsorbates' harmonic vibrations. r²SCAN+rVV10, optB88-vdW and RPBE are single points on those. optB88-vdW is close kin to rev-vdW-DF2, so their agreement shows little. RPBE has no dispersion, and can leave a molecule unbound on those structures, which acts as a false barrier to its landing, so its kinetics means little for bulky precursors.", "network": "The steps were listed by rule: the loss of each ligand, the scissions of small fragments, chosen transfers of H and of ligands, and the ways to volatile products. A step outside that list may be faster. A metal complex or silane that any of our cycles doses is taken only in the pose in which it lands, even where a step makes it on the face. Some have a form that is lower by 0.2 to about 2 eV, so such a step can be far too slow.", "rates": "Harmonic transition-state theory, on the adsorbates' own modes less a saddle's lowest, with those under 50 cm⁻¹ raised to that, and ideal gases with their full entropy. There's no tunnelling, and equivalent paths count once. Diffusion and a molecule's landing in its adsorbed state are assumed to have no barrier. An atom joins or leaves a solid, with no barrier, as a bare adatom. On a flat face a lone one usually lies well above the solid, so the last ligand may leave more easily at a real step or island. A metal atom can also do so with one of the face's O, as at a kink, and in a further run with one halogen. Either can give etching, which may or may not be real. Where DFT's layers of a compound film's own elements, or of Al or Zn, gather into islands, atoms also pass straight between those and the solids, which can speed etching as well as growth, though a step's values are a lone adatom's. Other atoms first have to leave theirs.", "simulation": "Our own mean-field rate equations, with 15 sites a nm² and nothing fitted to measurements, ran from the clean face for up to 100 cycles. Residues can go on building up for thousands, so even a growth that isn't marked as still changing may later fall, or stop. By-products never return, one with a metal, Si or B but no C or H leaves no faster than its vapour pressure in that functional allows (where it isn't also a reactant, and the calculated solids and 100 Pa of O2 can make it up; RPBE's is often many powers of ten above the others', and can give false etching), and the face keeps its structure. In a cycle, residues stay on top and block the face, and a solid that their chemical potentials favour is only noted. The precursor was also run by itself, on the steps that all its cycles on this face share, and once more with its metal's carbides, nitrides, oxides and phosphides free to grow and one atomic layer of the film within reach. Any carbon of its own can also become graphite, with no barrier, in a third such run, and in no other. In those three its own O, and its N except on a nitride, are crowded as its other fragments are. No other solid has a surface of its own, so the model can miss the growth of an oxide that ends a real window. The cycles ended sooner only where they repeated exactly, or were very slow to integrate. Any others are marked as still changing if their deposit varied by over 5% plus 0.005 atoms a nm² in the last 30, unless they swing. A swing's mean can depend on the time steps. Bare foreign adatoms that are under 1e-20 a site name no solid, unless the face also holds islands of them, or bare carbon chains. A gas whose solids weren't calculated is assumed to have another halide's vapour pressure: MoOI4 takes MoOBr4's. In rev-vdW-DF2 at 300 °C, 37 pairs of one metal's like chlorides, bromides and iodides, of which at least one was under 100 Pa, differed by a mean 0.8 powers of ten (6% of the free energy of vaporisation), and Mo's and Rh's fluorides by up to 4.", "crowding": "A fragment's binding weakens as in DFT's layers of it, or of one with the same two or more atoms other than H, and steeply beyond the densest, which a small cell can make too sharp for a large ligand. Any other, and NH3, is raised by the layer's spreading pressure times its van der Waals footprint, and if it's volatile by at most its binding. Any attraction in DFT's layers is left out, unless single atoms gather into islands. A gas with a calculated vapour pressure counts as volatile above 1e-4 Pa, a sharp switch that can itself start or stop the growth. Only this cycle's own layers lend their curves, so another cycle on this face may crowd the same fragment differently. A molecule that may lie on top of the layer takes almost no room, so one that evaporates slowly can pile up past a layer. A metal complex's saddle is raised as its reactants are, and any other by the mean of its two sides. There are no hydrogen bonds between unlike species, so NH3 and H2O are hindered too much. In 5678 of our rev-vdW-DF2 calculations of a fragment or a saddle in a layer of another, made after this rule was chosen, the mean rise was 0.52 eV, and 0.80 eV by this rule, whose mean error was 0.50 eV (77% of the rises' mean size). 40% of those layers were of O, CO, Cl or F, and 75% on pure metals. A full layer can jam, since a step's products need their whole size in it, which can give a false lack of growth. Growth can be very sensitive to those sizes: making one residue 7% smaller cut one cycle's a hundredfold, and giving fragments that differ only in H their own sizes, in place of one, moved some onsets by over 200 K, in several functionals alike. The model also assumes that H crowds only H, that bare metal atoms crowd only each other, that a co-reactant's own O, N, halogen, Si, B, Al or Zn species crowd only each other (but for O beside a halide or oxide precursor), and that all the rest crowd each other. In DFT's layers those groups do crowd each other. The assumption stands in for a real layer's defects and for reactions on top of it, so the groups' amounts can add up to more than a real face holds. One further run has a single group."}, "checks_against_measurements": ["This model missed our pass mark against published processes (70% of each outcome right, and temperatures within 50 K, better than guessing their median and 75% in order). So did an earlier version, whose cases guided its changes. It ran at its own doses, on flat faces, and is fitted to no case, but wasn't built blind to any. Growth counted, self-limited or not, at any temperature that the paper tried, unless one foreign solid stayed favoured. The figures are rev-vdW-DF2's. Its new cases are too few for a pass. Of 6 processes that grew the metal, it grew it in 3, but all of those are just old cases with one more dose. In 6 that grew an oxide or a nitride, it grew no metal, but nothing else either. For 7 precursors, its temperatures of decomposition were a mean 219 K from the published ones (42% of the absolute temperature; +162 K with its sign), or 120 K (23%; +40 K) if their carbon can become graphite, against 85 K for guessing their median. Many of the published ones are only upper bounds, and one is disputed. On the old cases, which are no test of the changes, it grew the metal in 19 of the 24 that did (RPBE in 4, and rev-vdW-DF2 in 2 if every adsorbate crowds every other), and wrongly in 3 of the 11 that didn't. It was off by 78 K (16%; +58 K) in 18 lowest reported temperatures of growth, against 47 K for guessing, and by 267 K (50%; +255 K) in 8 of decomposition, or 126 K (24%; +37 K) with graphite, against 86 K. Temperatures outside 50 to 650 °C count as those ends, and without graphite 9 of the 15 precursors didn't decompose below 650 °C. Most of the processes that grew the metal burn the ligands of Ru, Rh or Ir, and none confirms the model's growth from a chloride, or of a silicide or an aluminide.", "Against the tabulated enthalpies of 26 whole reactions of 12 precursors (halides, carbonyls and RuO₄), for each molecule of precursor, the mean absolute error was 1.57 eV (47% of the mean size) in rev-vdW-DF2, 1.59 (47%) in r²SCAN+rVV10, 1.94 (57%) in optB88-vdW and 1.76 (52%) in RPBE. Every one was too far uphill in every method, so the methods' spread doesn't show this error. VASP repeated three of them in all but RPBE, and was a further 0.05 to 0.36 eV uphill (2% to 13% of the error). In rev-vdW-DF2, 93 differences between them of over 0.3 eV (5.1 on average) were 15% off, and 95% had the right sign. So rev-vdW-DF2 missed our pass mark (0.5 eV and 15%). For 3 that burn two precursors' ligands, the mean absolute error was 5.53 eV (8.9% of the mean size) in rev-vdW-DF2, 4.46 (7.1%) in r²SCAN+rVV10, 5.67 (9.1%) in optB88-vdW and 4.88 (7.8%) in RPBE. So rev-vdW-DF2 missed our pass mark (the same).", "Against 15 barriers of small molecules on Ru, Rh, Ir and NiAl, derived from measurements (three are those of functionals that match molecular beams, one of them RPBE), the mean absolute error was 0.41 eV (46% of the mean size) in rev-vdW-DF2, 0.50 (55%) in r²SCAN+rVV10, 0.35 (39%) in optB88-vdW and 0.16 (18%) in RPBE. On average rev-vdW-DF2 put the 7 from the gas 0.56 eV (77%) too low, the 5 splittings on the surface 0.29 eV (31%) too low and the 3 recombinations 0.28 eV (22%) too high. In rev-vdW-DF2, 29 differences between them of over 0.2 eV (0.87 on average) were 58% off, and 86% had the right sign. So rev-vdW-DF2 missed our pass mark (0.2 eV and 25%, with differences under 50% off and 85% right in sign). RPBE met it. Trends between faces are barely tested. No measured case had a halogen, a precursor or a large ligand, or was on Mo or a silicide.", "Against 9 binding energies of H, O and small molecules on Ru, Rh and Ir, derived from measurements, the mean absolute error was 0.33 eV (29% of the mean size) in rev-vdW-DF2, 0.49 (43%) in r²SCAN+rVV10, 0.33 (29%) in optB88-vdW and 0.29 (25%) in RPBE. In rev-vdW-DF2, all of them were too strong. RPBE's error is mostly that of NH₃ and two alkanes, which it binds too weakly or not at all. In rev-vdW-DF2, 7 differences between them of over 0.2 eV (0.61 on average) were 25% off, and 100% had the right sign. So rev-vdW-DF2 missed our pass mark (0.2 eV and 25%, with differences under 50% off and 85% right in sign). Trends between faces are barely tested. No measured case had a halogen, a precursor or a large ligand, or was on Mo or a compound."], "this_network": {"fragments": 37, "steps": {"with a saddle": 55, "with no saddle on their lowest proposed path": 3, "with an estimated top": 1, "dropped, since a fragment of theirs falls apart by itself": 4, "left out for want of a value": 2}, "layers": 9, "left_out": ["MoI* + H* → Mo* + HI*", "NH3* + I* → NH2* + HI*"]}, "how_steps_are_given": "Each functional's list is the reaction energy and the barrier (electronic, in eV), and log10 of the rate constant per second at 200, 300 and 400 °C. All are for the bare face, and count from reactants that lie apart, so crowding changes them. A rate is the constant times each reactant's coverage, and a landing's is for one site at its dose's pressure. The bonds and the prefactor are rev-vdW-DF2's, and the prefactor goes with the electronic barrier at 300 °C. The lists of fastest steps rank only scissions, chosen transfers and desorption, and not additions or most other reverse steps, which may be faster.", "cycle": {"simulation": "rev-vdW-DF2's at 400 °C", "outcome": "no growth of Mo, with solid MoO2 favoured", "route": "A closed route for one unit of film, which doesn't run at any useful rate. It's pieced together from the commonest steps in any of that simulation's cycles, with a preference for taking up a co-reactant and for ordinary by-products.", "net": {"reaction": "MoO2I2(g) + 3/2 N2H4(g) → Mo(s) + 3/2 N2(g) + 2 H2O(g) + 2 HI(g)", "electronic energy, and free energy at 200, 300 and 400 °C with each gas at 1 bar, in eV": {"rev-vdW-DF2": [0.26, -2.08, -2.49, -2.89], "r²SCAN+rVV10": [0.32, -2.02, -2.43, -2.83], "optB88-vdW": [0.41, -1.94, -2.34, -2.74], "RPBE": [0.22, -2.12, -2.53, -2.93]}, "agreement": "The functionals agree on the sign at 300 °C, where they differ by up to 0.19 eV, or 8% of its mean size.", "by_other_methods": {"about": "Enthalpy at 298 K, partly from measurement. The gases and the solid's free atoms are in each method, in Gaussians, with rev-vdW-DF2's vibrations. The atoms condense by their elements' measured enthalpies of sublimation (CRC Handbook, 2000), and a compound forms from its elements in rev-vdW-DF2. It has no spin–orbit coupling, whose lowering of a heavy atom would put deposition further downhill. No rate or simulation uses it. Against the tabulated enthalpies of 12 reductions of gaseous halides and oxides by H₂, the mean absolute error was 0.46 eV (20% of the mean size) in ωB97M-V, 0.55 (23%) in ωB97M(2) and 0.35 (15%) in CCSD(T). So ωB97M-V missed our pass mark (0.5 eV and 15%). On the 26 reactions by which the slabs' methods were checked, the mean absolute error was 0.72 eV (21% of the mean size) in ωB97M-V, 0.85 (25%) in ωB97M(2) and 0.32 (9.4%) in CCSD(T). On the 3 that burn ligands, the mean absolute error was 1.68 eV (2.7% of the mean size) in ωB97M-V, 1.68 (2.7%) in ωB97M(2) and 0.32 (2.1%) in CCSD(T) (on the 1 that gave a value). No scored case had Rh or Ir.", "enthalpy_at_25_°C_eV": {"CCSD(T)": -2.01, "ωB97M-V": -2.38, "ωB97M(2)": -1.41}}}, "doses": [{"dose": "MoO2I2", "sum": "MoO2I2(g) + 2 H* → Mo(s) + 2 HI(g) + 2 O*", "steps": [{"step": "MoO2I2(g) → MoO2I2*", "rev-vdW-DF2": [-6.28, 0.0, 3.6, 3.6, 3.5], "r²SCAN+rVV10": [-7.0, 0.0, 3.6, 3.6, 3.5], "optB88-vdW": [-6.14, 0.0, 3.6, 3.6, 3.5], "RPBE": [-4.01, 0.0, 3.6, 3.6, 3.5]}, {"step": "MoO2I2* → MoO2I* + I*", "rev-vdW-DF2": [-0.36, 0.35, 9.0, 9.6, 10.1], "r²SCAN+rVV10": [-0.3, 0.39, 8.6, 9.3, 9.8], "optB88-vdW": [-0.38, 0.29, 9.6, 10.2, 10.5], "RPBE": [-0.38, 0.33, 9.2, 9.8, 10.3], "bonds_at_the_saddle": "Mo–I 3.85 Å", "log10_prefactor": 12.7}, {"step": "MoO2I* → MoO2* + I*", "rev-vdW-DF2": [-0.18, 0.1, 11.1, 11.3, 11.4], "r²SCAN+rVV10": [-0.19, 0.12, 10.9, 11.1, 11.3], "optB88-vdW": [-0.18, 0.08, 11.4, 11.5, 11.6], "RPBE": [-0.21, 0.06, 11.5, 11.6, 11.7], "bonds_at_the_saddle": "Mo–I 4.12 Å", "log10_prefactor": 12.2}, {"step": "MoO2* → MoO* + O*", "rev-vdW-DF2": [0.02, 10.8, 11.1, 11.3], "r²SCAN+rVV10": [-0.01, 10.8, 11.1, 11.3], "optB88-vdW": [-0.01, 0.15, 11.0, 11.3, 11.5], "RPBE": [-0.07, 0.07, 11.8, 11.9, 12.0], "bonds_at_the_saddle": "Mo–O 3.15 Å", "log10_prefactor": 12.6}, {"step": "MoO* → Mo(s) + O*, as at a kink, with no saddle by assumption", "reaction_energy_eV": {"rev-vdW-DF2": -1.58, "r²SCAN+rVV10": -1.63, "optB88-vdW": -1.51, "RPBE": -1.52}}, {"step": "H* + O* → OH*", "times": "2", "rev-vdW-DF2": [1.12, 1.76, -4.9, -1.6, 0.7], "r²SCAN+rVV10": [1.17, 1.86, -5.9, -2.5, 0.0], "optB88-vdW": [1.12, 1.82, -5.4, -2.1, 0.3], "RPBE": [1.11, 1.74, -4.6, -1.4, 0.8], "bonds_at_the_saddle": "O–H 1.16 Å", "log10_prefactor": 13.9}, {"step": "OH* + I* → HI* + O*", "times": "2", "rev-vdW-DF2": [1.33, 1.43, -0.7, 1.7, 3.4], "r²SCAN+rVV10": [1.49, 1.59, -2.4, 0.3, 2.2], "optB88-vdW": [1.32, 1.44, -0.8, 1.6, 3.3], "RPBE": [1.26, 1.45, -0.9, 1.5, 3.2], "bonds_at_the_saddle": "I–H 1.75 Å, H–O 1.74 Å", "log10_prefactor": 14.3}, {"step": "HI* → HI(g)", "times": "2", "rev-vdW-DF2": [0.91, 0.91, 5.8, 7.4, 8.5], "r²SCAN+rVV10": [1.01, 1.01, 4.8, 6.6, 7.8], "optB88-vdW": [0.89, 0.89, 6.1, 7.6, 8.7], "RPBE": [0.32, 0.32, 12.2, 12.6, 12.9], "log10_prefactor": 15.4}]}, {"dose": "N2H4", "sum": "3/2 N2H4(g) + 2 O* → 3/2 N2(g) + 2 H2O(g) + 2 H*", "steps": [{"step": "N2H4(g) → N2H4*", "times": "3/2", "rev-vdW-DF2": [-1.73, 0.0, 5.2, 5.1, 5.1], "r²SCAN+rVV10": [-1.88, 0.0, 5.2, 5.1, 5.1], "optB88-vdW": [-1.71, 0.0, 5.2, 5.1, 5.1], "RPBE": [-0.91, 0.0, 5.2, 5.1, 5.1]}, {"step": "N2H4* → NH2NH* + H*", "times": "3/2", "rev-vdW-DF2": [-1.25, 0.58, 8.2, 9.0, 9.6], "r²SCAN+rVV10": [-1.34, 0.59, 8.1, 8.9, 9.5], "optB88-vdW": [-1.24, 0.63, 7.7, 8.6, 9.2], "RPBE": [-1.12, 0.69, 7.0, 8.0, 8.7], "bonds_at_the_saddle": "N–H 1.30 Å", "log10_prefactor": 14.1}, {"step": "NH2NH* → NHNH* + H*", "times": "3/2", "rev-vdW-DF2": [-0.79, 0.97, 5.1, 6.6, 7.6], "r²SCAN+rVV10": [-0.88, 1.0, 4.8, 6.3, 7.4], "optB88-vdW": [-0.76, 1.02, 4.6, 6.1, 7.3], "RPBE": [-0.65, 1.1, 3.8, 5.5, 6.7], "bonds_at_the_saddle": "N–H 1.45 Å", "log10_prefactor": 15.1}, {"step": "NHNH* → 2 NH*", "times": "3/2", "rev-vdW-DF2": [-2.44, 0.22, 11.5, 11.9, 12.1], "r²SCAN+rVV10": [-2.61, 0.25, 11.3, 11.7, 12.0], "optB88-vdW": [-2.48, 0.2, 11.8, 12.1, 12.3], "RPBE": [-2.42, 0.23, 11.4, 11.8, 12.1], "bonds_at_the_saddle": "N–N 1.80 Å", "log10_prefactor": 13.9}, {"step": "NH* → H* + N*", "times": "3", "rev-vdW-DF2": [-0.2, 1.16, 2.6, 4.5, 5.9], "r²SCAN+rVV10": [-0.25, 1.21, 2.1, 4.1, 5.5], "optB88-vdW": [-0.2, 1.22, 2.0, 4.0, 5.4], "RPBE": [-0.2, 1.19, 2.4, 4.3, 5.7], "bonds_at_the_saddle": "N–H 1.30 Å", "log10_prefactor": 14.8}, {"step": "2 N* → N2*", "times": "3/2", "rev-vdW-DF2": [1.97, 2.59, -13.7, -8.9, -5.6], "r²SCAN+rVV10": [2.1, 2.78, -15.8, -10.7, -7.0], "optB88-vdW": [2.07, 2.63, -14.1, -9.3, -5.8], "RPBE": [2.01, 2.6, -13.8, -9.0, -5.6], "bonds_at_the_saddle": "N–N 1.82 Å", "log10_prefactor": 13.8}, {"step": "N2* → N2(g)", "times": "3/2", "rev-vdW-DF2": [1.61, 1.61, -0.6, 2.4, 4.4], "r²SCAN+rVV10": [1.8, 1.8, -2.6, 0.7, 3.0], "optB88-vdW": [1.5, 1.5, 0.6, 3.3, 5.2], "RPBE": [0.78, 0.78, 8.3, 9.7, 10.6], "log10_prefactor": 16.5}, {"step": "H* + O* → OH*", "times": "4", "values": "as above"}, {"step": "2 OH* → H2O* + O*", "times": "2", "rev-vdW-DF2": [0.32, 0.55, 8.0, 8.9, 9.5], "r²SCAN+rVV10": [0.41, 0.61, 7.4, 8.4, 9.1], "optB88-vdW": [0.34, 0.58, 7.7, 8.6, 9.2], "RPBE": [0.06, 0.52, 8.4, 9.2, 9.7], "bonds_at_the_saddle": "O–H 1.19 Å, H–O 1.23 Å", "log10_prefactor": 13.7}, {"step": "H2O* → H2O(g)", "times": "2", "rev-vdW-DF2": [0.68, 0.68, 8.4, 9.4, 10.2], "r²SCAN+rVV10": [0.79, 0.79, 7.2, 8.5, 9.3], "optB88-vdW": [0.69, 0.69, 8.3, 9.4, 10.1], "RPBE": [0.29, 0.29, 12.5, 12.9, 13.1], "log10_prefactor": 15.4}]}]}, "competing_reactions": {"fastest_steps_of_each_reactant_and_ligand": {"MoO2I2*": [{"step": "MoO2I2* → MoO2* + 2 I*, with no saddle by assumption", "note": "Many starts of MoO2I2* fell apart as they relaxed on the learned potential PET-MAD, so the simulation lets it split and rejoin with no saddle, beside any path that has one. DFT didn't test that.", "reaction_energy_eV": {"rev-vdW-DF2": -0.54, "r²SCAN+rVV10": -0.49, "optB88-vdW": -0.56, "RPBE": -0.6}}, {"step": "MoO2I2* → MoO2I* + I*", "values": "as above"}, {"step": "MoO2I2* → MoOI2* + O*", "rev-vdW-DF2": [-0.27, 0.42, 8.5, 9.2, 9.8], "r²SCAN+rVV10": [-0.24, 0.45, 8.2, 9.0, 9.6], "optB88-vdW": [-0.32, 0.4, 8.7, 9.4, 10.0], "RPBE": [-0.33, 0.38, 8.9, 9.6, 10.1], "bonds_at_the_saddle": "Mo–O 2.69 Å", "log10_prefactor": 12.9}, {"step": "MoO2I2* → MoO2I2(g)", "rev-vdW-DF2": [6.28, 6.28, -47.5, -35.9, -27.9], "r²SCAN+rVV10": [7.0, 7.0, -55.2, -42.3, -33.3], "optB88-vdW": [6.14, 6.14, -46.0, -34.7, -26.9], "RPBE": [4.01, 4.01, -23.3, -16.0, -10.9], "log10_prefactor": 19.3}], "N2H4*": [{"step": "N2H4* → 2 NH2*", "rev-vdW-DF2": [-2.65, 0.28, 11.2, 11.6, 11.9], "r²SCAN+rVV10": [-2.78, 0.39, 10.0, 10.7, 11.1], "optB88-vdW": [-2.7, 0.24, 11.6, 12.0, 12.2], "RPBE": [-2.57, 0.27, 11.3, 11.7, 12.0], "bonds_at_the_saddle": "N–N 1.79 Å", "log10_prefactor": 14.1}, {"step": "N2H4* → NH2NH* + H*", "values": "as above"}, {"step": "N2H4* + O* → NH2NH* + OH*", "rev-vdW-DF2": [-0.13, 0.69, 6.7, 7.7, 8.5], "r²SCAN+rVV10": [0.74, 6.1, 7.3, 8.1], "optB88-vdW": [-0.13, 0.7, 6.5, 7.6, 8.4], "RPBE": [-0.02, 0.72, 6.3, 7.4, 8.2], "bonds_at_the_saddle": "N–H 1.39 Å, H–O 1.14 Å", "log10_prefactor": 13.7}, {"step": "N2H4* → N2H4(g)", "rev-vdW-DF2": [1.73, 1.73, -0.6, 2.5, 4.6], "r²SCAN+rVV10": [1.88, 1.88, -2.1, 1.2, 3.5], "optB88-vdW": [1.71, 1.71, -0.3, 2.6, 4.7], "RPBE": [0.91, 0.91, 8.2, 9.7, 10.7], "log10_prefactor": 17.7}]}, "the_precursor_alone": {"about": "One dose and purge of the precursor on the clean face at 400 °C, in rev-vdW-DF2's simulation.", "gases_given_off_less_taken_up_per_nm2": {"MoO2I2(g)": -11, "MoOI3(g)": 7.0, "I2(g)": 0.067, "MoOI2(g)": 0.014}, "left_on_each_nm2": {"O*": 14}, "doubt": "For its gases to leave at 400 °C, the model's crowding has to weaken their binding: MoOI3's by at least 4.2 eV. On a real face they may stay, or react in another way.", "one_of_its_routes": "MoO2I2(g) → 1/3 Mo(s) + 2/3 MoOI3(g) + 4/3 O*", "steps": [{"step": "MoO2I2(g) → MoO2I2*", "values": "as above"}, {"step": "MoO2I2* → MoOI2* + O*", "times": "2/3", "values": "as above"}, {"step": "MoO2I2* → MoO2* + 2 I*, with no saddle by assumption", "times": "1/3", "values": "as above"}, {"step": "MoOI2* + I* → MoOI3*", "times": "2/3", "rev-vdW-DF2": [0.24, 0.45, 7.8, 8.6, 9.2], "r²SCAN+rVV10": [0.24, 0.51, 7.1, 8.1, 8.7], "optB88-vdW": [0.25, 0.44, 7.9, 8.7, 9.3], "RPBE": [0.32, 0.48, 7.4, 8.3, 9.0], "bonds_at_the_saddle": "Mo–I 3.12 Å", "log10_prefactor": 12.5}, {"step": "MoOI3* → MoOI3(g)", "times": "2/3", "rev-vdW-DF2": [6.97, 6.97, -54.2, -41.4, -32.4], "r²SCAN+rVV10": [7.53, 7.53, -60.1, -46.3, -36.6], "optB88-vdW": [6.79, 6.79, -52.3, -39.8, -31.1], "RPBE": [4.58, 4.58, -28.7, -20.4, -14.5], "log10_prefactor": 19.9}, {"step": "MoO2* → MoO* + O*", "times": "1/3", "values": "as above"}, {"step": "MoO* → Mo(s) + O*, as at a kink, with no saddle by assumption", "times": "1/3", "values": "as above"}]}, "by_thermodynamics": {"about": "Each reactant's most favourable overall reaction by itself or with the film, whatever its rate, among the calculated solids and this network's gases, by rev-vdW-DF2's free energy at 300 °C.", "MoO2I2": {"reaction": "Mo(s) + MoO2I2(g) → MoI2(s) + MoO2(s)", "electronic energy, and free energy at 200, 300 and 400 °C with each gas at 1 bar, in eV": {"rev-vdW-DF2": [-2.69, -1.48, -1.24, -1.01], "r²SCAN+rVV10": [-3.13, -1.92, -1.68, -1.45], "optB88-vdW": [-2.95, -1.74, -1.5, -1.27], "RPBE": [-0.73, 0.47, 0.71, 0.95]}, "agreement": "The functionals disagree on the sign at 300 °C, where they differ by up to 2.39 eV, or 186% of its mean size."}, "N2H4": {"reaction": "4 Mo(s) + N2H4(g) → 2 Mo2N(s) + 2 H2(g)", "electronic energy, and free energy at 200, 300 and 400 °C with each gas at 1 bar, in eV": {"rev-vdW-DF2": [-2.49, -3.43, -3.52, -3.62], "r²SCAN+rVV10": [-2.29, -3.23, -3.32, -3.42], "optB88-vdW": [-2.59, -3.53, -3.63, -3.73], "RPBE": [-1.28, -2.22, -2.32, -2.42]}, "agreement": "The functionals agree on the sign at 300 °C, where they differ by up to 1.31 eV, or 41% of its mean size."}}, "decomposition_in_the_gas": {"method": "Single points in Gaussian bases in our DFT code, on PBE0-D3(BJ) structures, for the single steps that a search with the learned potential OrbMol-v2 found likeliest. Saddles have transition-state theory's rates, and bonds that break without one a ceiling, from rejoining at every collision. The rates are for 10 Pa of the vapour in 100 Pa of N2, and are forward ones alone, so less is lost where the products rejoin. Surfaces, chains and routes of several steps aren't counted, and can be far faster. Against 5 measured rates of silanes' and aluminium alkyls' eliminations at high pressure, the rates were off by a mean factor of 18.1 in ωB97M-V, 19.8 in PBE0-D3(BJ) and 86.0 in r²SCAN-D4. As free-energy barriers, in ωB97M-V, 8 differences between them of over 0.2 eV (0.68 on average) were 29% off, and 100% had the right sign. So ωB97M-V missed our pass mark (tenfold, with differences under 50% off and 85% right in sign). No transition metal's rate was checked, nor the slowing at low pressure. These rates aren't in the simulation.", "MoO2I2": {"fastest_at_400_°C": "MoO2I2 → MoO2I + I", "log10 of a ceiling on the calculated channels' forward rate per second at 200, 300 and 400 °C": {"ωB97M-V": [-12.8, -8.4, -5.3], "PBE0-D3(BJ)": [-15.4, -10.5, -7.0], "r²SCAN-D4": [-16.6, -11.4, -7.8], "ωB97M(2)": [-16.1, -11.0, -7.5], "CCSD(T)": [-15.3, -10.3, -6.9]}}, "N2H4": {"fastest_at_400_°C": "N2H4 → 2 NH2", "doubts": ["The total lacks N2H4 → NHNH + H2, which has no rate but may be faster."], "log10 of a ceiling on the calculated channels' forward rate per second at 200, 300 and 400 °C": {"ωB97M-V": [-16.7, -11.6, -8.0], "PBE0-D3(BJ)": [-16.1, -11.1, -7.6], "r²SCAN-D4": [-13.5, -9.0, -5.9], "ωB97M(2)": [-16.8, -11.7, -8.1], "CCSD(T)": [-15.6, -10.7, -7.3]}}}}, "simulated_growth": {"about": "Simulated every 25 °C. Growth is the metal's atoms a nm² in the last cycle, and counts from 0.15. It's unlimited, as in chemical vapour deposition, if it's over 30 or if a dose of the precursor by itself still deposits over a quarter as much after 200 to 1,900 s of it, on the shared steps, which lack any traps or routes that this cycle's add. That deposit may then still be changing, by tenfold or more. What one reactant deposits otherwise is named at about that share, and etching is a net loss of the metal. Such rates assume an endless supply of gas. Self-limited growth needn't be saturated, since the cycle may clear the residues that stop a reactant by itself. A window is where growth is self-limited, the metal's share of the deposit is within 9 at.% of the film's, the precursor doesn't go on depositing with its residues, and no foreign solid is named. One is named only if it's favoured at the end of every dose (in unlimited growth, of the precursor's), among the elements and the incomplete set of compounds, nearly all binary, that were calculated. The face also has to hold over one atom a nm² of each of its foreign elements, even if only in whole ligands, so a solid may be favoured within a window too. Of several, the one that gains most for each of its atoms is named, though another may be more stable. All four functionals put every checked deposition from a halide, a carbonyl or RuO4 too far uphill, by about half of its enthalpy's mean size, so a lack of growth, or etching, may be false even where they agree.", "doubt": "In rev-vdW-DF2 MoO2I2's dose is over 10,000 times its vapour pressure at 50 to 75 °C, so it would probably just condense there. The model doesn't let it, so any growth there may be false. Near or below the simulated amounts of NH*, N* and O*, DFT's layers rebuild the face or react, so their saturation is unsure, and a real face may go on reacting.", "rev-vdW-DF2": {"outcomes": {"50 to 375 °C": "no growth of Mo, with solid MoN favoured", "400 to 650 °C": "no growth of Mo, with solid MoO2 favoured"}, "°C": [100, 150, 200, 250, 300, 350, 400], "Mo in a cycle": [0, 0, 0.0071, 0, 0, 0, 0], "Mo from the precursor alone": [0, 0, 0, 0, 0.0086, 0, 0], "earlier_cycles_that_did_grow_where_the_last_doesn't,_if_ten_or_more": {"275 °C": 11}, "at_400_°C_where_the_cycles_give_no_growth": {"left_on_each_nm2": {"O*": 14, "N*": 9.2}}}, "r²SCAN+rVV10": {"outcomes": {"50 to 400 °C": "no growth of Mo, with solid MoN favoured", "425 to 650 °C": "no growth of Mo, with solid MoO2 favoured"}, "°C": [100, 150, 200, 250, 300, 350, 400], "Mo in a cycle": [0, 0, 0, 0.0089, 0, 0, 0], "Mo from the precursor alone": [0, 0, 0, 0.027, 0, 0, 0], "still_changing_in_the_last_cycle": "275 °C", "at_400_°C_where_the_cycles_give_no_growth": {"left_on_each_nm2": {"O*": 14, "N*": 11}, "most_limiting_step": "The face is still slowly filling with O, of which the doses remove less than they bring."}}, "optB88-vdW": {"outcomes": {"50 to 400 °C": "no growth of Mo, with solid MoN favoured", "425 to 650 °C": "no growth of Mo, with solid MoO2 favoured"}, "°C": [100, 150, 200, 250, 300, 350, 400], "Mo in a cycle": [0, 0, 0.013, 0, 0, 0, 0], "Mo from the precursor alone": [0, 0, 0.012, 0.025, 0, 0, 0], "still_changing_in_the_last_cycle": "225 °C", "at_400_°C_where_the_cycles_give_no_growth": {"left_on_each_nm2": {"O*": 14, "N*": 8.5}, "most_limiting_step": "The face is still slowly filling with O, of which the doses remove less than they bring."}}, "RPBE": {"outcomes": {"50 °C": "no growth of Mo, with solid Mo2N favoured", "75 to 175 °C": "no growth of Mo, with solid MoN favoured", "200 to 225 °C": "no growth of Mo", "250 °C": "no growth of Mo, with solid Mo2N favoured", "275 to 650 °C": "no growth of Mo"}, "°C": [100, 150, 200, 250, 300, 350, 400], "Mo in a cycle": [0, 0, 0, 0, 0, 0, 0], "Mo from the precursor alone": [0, 0, 0, 0, 0, 0, 0], "at_400_°C_where_the_cycles_give_no_growth": {"left_on_each_nm2": {"O*": 14, "N*": 8.0}}}, "rev-vdW-DF2, if every adsorbate crowds every other": {"50 °C": "no growth of Mo, with solid MoO2 favoured", "75 to 150 °C": "no growth of Mo", "175 to 300 °C": "no growth of Mo, with solid MoN favoured", "325 to 650 °C": "no growth of Mo, with solid MoO2 favoured"}, "rev-vdW-DF2, if a metal atom can join or leave the film with one halogen, as at a kink": {"50 to 375 °C": "no growth of Mo, with solid MoN favoured", "400 to 650 °C": "no growth of Mo, with solid MoO2 favoured"}}, "one_simulated_cycle": {"about": "Cycle 100 of rev-vdW-DF2's simulation at 400 °C, on each nm². Only the largest amounts are given.", "doses": [{"dose": "MoO2I2", "gases_given_off_less_taken_up": {"N2(g)": 0.3}, "left_after_its_purge": {"O*": 14, "N*": 8.6}}, {"dose": "N2H4", "gases_given_off_less_taken_up": {"H2(g)": 7.8, "N2H4(g)": -3.9, "N2(g)": 3.6}, "left_after_its_purge": {"O*": 14, "N*": 9.2}}]}, "simulated_window_up_to_400_°C": {"rev-vdW-DF2": "none", "r²SCAN+rVV10": "none", "optB88-vdW": "none", "RPBE": "none", "agreement": "No functional has one.", "rev-vdW-DF2, if every adsorbate crowds every other": "none", "rev-vdW-DF2, if the steps whose tops weren't found have no barrier": "none", "rev-vdW-DF2, if a metal atom can join or leave the film with one halogen, as at a kink": "none"}}